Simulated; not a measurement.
{"material": "amorphous SiO₂/largely crystalline HfO₂ with an oxide layer of 75% Ce and 25% Tc", "family": "dipole layers between amorphous silica and largely crystalline hafnia", "design": {"dopant": "Ce", "codopant": "Tc", "share": 25}, "added_cations_1e14_per_cm2": {"Ce": 5.44, "Tc": 1.81}, "method": "Learned potentials made this structure. NEP89 quenched the two films, and PET-MAD relaxed them, and then, with every mass set to 25 u, melted the middle of the stack at 5000 K, held it at 3200 K for 4.5 ps, cooled it to 1400 K in 9 ps and then to 100 K, and relaxed it. r²SCAN at 500 eV (PAW, Γ point, dipole correction) then relaxed it for up to 12 steps, towards 0.12 eV/Å. Atoms tagged 0 stayed where the potentials put them, and those tagged 2 moved as one body. The undoped stacks' and crystalline oxides' values were calculated beforehand in the DFT code, with the same PAW files. A threshold shift is the vacuum step of a blank, which is the same stack with a layer of HfO₂, less this stack's. In trials with Tc alone, no chain of bonds joined the silica to the hafnia in 8 of 11 cells. The shift of such a cell is that of two separate faces with the oxide between them, and not of a bonded gate stack.", "check_against_measurements": "This method missed its check: for six elements, differences between mean shifts were 0.32 V off, where 0.25 was allowed and predicting no change gives 0.44. That supports a large change's direction, and not its size. The other quantities are unchecked. No measured shift was compared for Ce. No measured shift was compared for Tc.", "limits": "There is no silicon channel, gate metal or fixed charge, and the layer was put at the interface by hand. The potentials have no explicit long-range electrostatics. PET-MAD's energies favour large dipoles more than r²SCAN's do, so it probably exaggerates differences between layers. The slab's free faces can set its gap. The melt's height is fixed by an assumed volume for each oxide, which the added thickness mostly repeats.", "note": "This is one small glass. Its step scatters from glass to glass by 0.6 to 1.2 V, depending on the layer, so only the mean of many is a prediction. A state's shares are as the DFT code divides it among the atoms, and another division would give other shares.", "zero_of_the_shifts": "The blank only adds HfO₂ to HfO₂, which should shift nothing, yet its vacuum step lies 0.26 ± 0.05 V from that of the stack with no layer, for an unknown cause. So the zero of these shifts is unsure by about that much, and those from the blank were mostly more negative than the measured ones.", "threshold_shift_of_all_cells_V": {"mean": -0.52, "standard_error": 0.061, "cells": 114, "mean_from_the_stack_with_no_layer": -0.253}, "left_out_of_the_mean_because": "the gap was under 0.2 eV", "r2SCAN": {"vacuum_step_hafnia_less_silica_eV": -1.107, "slab_gap_eV": 0.016, "highest_filled_state_shares": {"O": 0.94, "Si": 0.04, "Hf": 0.0, "Ce": 0.01, "Tc": 0.02}, "lowest_empty_state_shares": {"O": 0.4, "Si": 0.0, "Hf": 0.0, "Ce": 0.17, "Tc": 0.43}, "threshold_shift_V": 0.359, "largest_force_left_eV_per_angstrom": 0.128, "dopants": {"Ce": {"effective_coordination_number": 4.73, "oxygen_bond_angstrom": 2.233, "share_of_its_oxygens_on_Si": 0.33, "share_of_its_oxygens_on_Hf": 0.59}, "Tc": {"effective_coordination_number": 4.08, "oxygen_bond_angstrom": 1.755, "share_of_its_oxygens_on_Si": 0.22, "share_of_its_oxygens_on_Hf": 0.11}}, "Si_O_Si_bridges": 40, "oxygens_on_one_Si": 16, "O_O_bonds": 0}, "structure_from_the_learned_potentials": {"cell_angstrom": [10.5, 10.5, 30.0], "elements": "O Si Si O Si Si O O O O O O O O Si Si O Si O O Si O Si O O O O O O O O O Si Si Si Si O Si O O O O O O O O O Si Si Si O O Si O Si Si Si O O Si O Si O O O O O O O O Si O O O O Hf O Hf Hf O O Hf O O Hf O O O O O O O O O Hf O O O O Hf Hf O Hf Hf Hf O O Hf O Hf O O Hf Hf Hf O Hf O Hf Hf O Hf O O O O O O O O O O O O Hf O O Hf O O Hf Hf O O O Ce O O O O Tc O Ce O O O O Ce O O Ce O O Ce O Tc O O Ce O O", "tags": "001111010100100111101010100001111000001110011111100001000101111000001001212112212111211222221112121212211222212222211212111111122121111222211212111111111111111111111111111", "positions_angstrom": [[3.792, 8.636, 7.574], [7.759, 6.128, 5.84], [8.85, 1.108, 9.139], [4.576, 6.579, 11.846], [10.355, 8.891, 8.772], [2.084, 9.733, 10.88], [2.529, 9.743, 5.644], [4.092, 5.159, 9.728], [0.84, 8.974, 7.448], [9.653, 7.441, 8.798], [9.82, 1.981, 7.976], [0.315, 0.647, 5.956], [0.767, 9.262, 10.08], [5.934, 2.507, 5.55], [5.158, 8.145, 8.315], [9.188, 2.472, 11.896], [7.748, 3.188, 11.926], [3.11, 1.385, 8.945], [6.685, 8.041, 14.916], [5.305, 6.587, 7.932], [2.191, 0.221, 13.823], [7.894, 6.068, 7.452], [4.035, 5.131, 11.336], [7.062, 10.428, 5.504], [7.333, 0.979, 9.898], [6.581, 5.103, 5.392], [7.075, 1.338, 7.702], [5.059, 8.904, 5.267], [7.426, 7.683, 5.432], [5.178, 8.377, 9.921], [2.904, 8.392, 11.205], [6.071, 3.168, 9.645], [6.542, 3.895, 12.748], [0.003, 4.905, 5.979], [1.467, 10.311, 6.729], [2.9, 5.617, 5.774], [6.392, 8.9, 7.572], [5.436, 4.038, 5.858], [5.138, 4.129, 11.964], [2.441, 4.844, 11.541], [9.451, 7.46, 15.16], [0.161, 3.307, 5.826], [8.515, 2.015, 5.653], [7.13, 5.231, 13.49], [10.42, 3.526, 12.049], [1.133, 1.29, 14.406], [2.421, 2.758, 9.489], [10.031, 0.975, 14.451], [6.124, 1.75, 8.991], [7.073, 1.446, 6.084], [10.377, 5.223, 7.578], [4.625, 1.343, 8.282], [3.629, 8.592, 5.938], [9.337, 5.012, 9.776], [6.535, 8.962, 5.933], [9.963, 1.967, 6.356], [4.356, 5.309, 8.197], [1.923, 9.251, 14.574], [9.2, 5.596, 5.258], [3.326, 2.968, 17.422], [3.064, 0.258, 10.118], [4.492, 8.126, 11.4], [9.245, 10.079, 8.755], [1.372, 5.433, 5.306], [4.016, 4.548, 5.186], [2.956, 5.472, 7.399], [5.168, 4.098, 7.473], [2.117, 0.875, 7.803], [2.832, 5.939, 16.901], [3.246, 7.139, 5.366], [9.157, 5.873, 8.431], [9.288, 1.356, 13.074], [4.188, 7.238, 24.814], [7.863, 7.401, 17.416], [0.691, 10.052, 24.769], [6.075, 10.264, 20.679], [7.815, 0.787, 20.797], [0.69, 3.432, 23.279], [4.191, 8.684, 23.292], [9.884, 9.82, 14.659], [5.942, 4.847, 22.797], [9.305, 10.082, 20.756], [9.14, 6.231, 19.999], [5.058, 9.014, 12.625], [4.19, 3.431, 23.281], [3.642, 3.855, 18.744], [7.905, 0.426, 17.573], [5.942, 10.097, 22.807], [0.689, 4.797, 24.754], [7.688, 10.051, 24.768], [7.692, 4.798, 24.754], [2.44, 4.846, 22.798], [7.761, 3.967, 18.65], [7.78, 3.607, 21.157], [2.341, 9.943, 20.597], [7.688, 1.994, 24.81], [2.099, 6.347, 20.452], [7.688, 7.238, 24.812], [5.593, 1.27, 19.423], [5.939, 6.093, 24.384], [5.772, 0.324, 17.647], [4.188, 1.992, 24.812], [0.69, 8.685, 23.294], [8.303, 2.584, 17.167], [2.392, 4.468, 20.489], [2.441, 2.317, 22.996], [9.44, 7.571, 23.002], [7.69, 8.684, 23.293], [9.439, 10.097, 22.812], [7.462, 7.426, 19.42], [5.939, 7.57, 23.001], [2.439, 10.098, 22.809], [9.439, 6.092, 24.384], [9.438, 0.85, 24.393], [2.44, 6.093, 24.384], [0.676, 10.203, 17.236], [0.506, 7.208, 19.613], [0.69, 1.994, 24.808], [9.363, 4.139, 20.057], [5.939, 0.846, 24.391], [0.596, 5.044, 18.865], [5.126, 9.17, 14.624], [6.012, 0.26, 15.455], [9.34, 8.778, 19.162], [0.458, 7.333, 17.546], [0.672, 3.59, 21.056], [9.411, 1.706, 15.724], [9.439, 2.318, 22.998], [4.194, 10.05, 24.766], [6.157, 5.986, 19.72], [4.191, 4.797, 24.754], [6.245, 9.199, 18.943], [4.202, 9.365, 21.117], [0.172, 7.732, 12.58], [5.008, 2.025, 15.236], [9.441, 4.846, 22.796], [5.938, 2.318, 22.998], [7.688, 3.433, 23.279], [2.44, 7.572, 23.002], [4.131, 3.682, 21.201], [0.928, 1.305, 18.399], [2.44, 0.848, 24.392], [7.59, 8.685, 21.139], [0.69, 7.238, 24.813], [3.963, 7.467, 15.072], [0.873, 4.045, 10.268], [3.837, 3.636, 16.006], [2.647, 0.925, 19.337], [5.525, 5.499, 15.985], [9.793, 2.54, 18.64], [3.882, 5.728, 15.48], [3.987, 1.493, 17.12], [5.952, 3.891, 19.953], [4.353, 9.357, 16.78], [0.63, 8.7, 21.173], [1.74, 10.47, 12.292], [9.615, 1.804, 10.444], [0.506, 5.164, 16.787], [6.103, 2.868, 13.922], [3.34, 5.056, 14.056], [2.435, 8.536, 16.97], [9.064, 4.474, 16.279], [1.69, 2.91, 17.321], [9.1, 9.193, 16.975], [2.162, 8.616, 19.068], [0.349, 8.127, 14.157], [0.396, 0.608, 20.238], [6.35, 2.391, 16.798], [7.592, 6.199, 15.307], [1.296, 6.858, 15.029], [3.714, 0.604, 14.21]]}, "structure_after_r2SCAN": {"cell_angstrom": [10.5, 10.5, 30.0], "elements": "O Si Si O Si Si O O O O O O O O Si Si O Si O O Si O Si O O O O O O O O O Si Si Si Si O Si O O O O O O O O O Si Si Si O O Si O Si Si Si O O Si O Si O O O O O O O O Si O O O O Hf O Hf Hf O O Hf O O Hf O O O O O O O O O Hf O O O O Hf Hf O Hf Hf Hf O O Hf O Hf O O Hf Hf Hf O Hf O Hf Hf O Hf O O O O O O O O O O O O Hf O O Hf O O Hf Hf O O O Ce O O O O Tc O Ce O O O O Ce O O Ce O O Ce O Tc O O Ce O O", "tags": "001111010100100111101010100001111000001110011111100001000101111000001001212112212111211222221112121212211222212222211212111111122121111222211212111111111111111111111111111", "positions_angstrom": [[3.792, 8.636, 7.574], [7.759, 6.128, 5.84], [8.779, 1.076, 9.08], [4.428, 6.416, 11.818], [10.33, 8.878, 8.738], [2.045, 9.676, 10.843], [2.529, 9.743, 5.644], [4.066, 5.051, 9.703], [0.84, 8.974, 7.448], [9.644, 7.426, 8.802], [9.82, 1.981, 7.976], [0.315, 0.647, 5.956], [0.731, 9.232, 10.041], [5.934, 2.507, 5.55], [5.158, 8.145, 8.315], [8.964, 2.342, 11.901], [7.476, 2.963, 11.936], [3.101, 1.347, 8.967], [6.455, 7.82, 15.224], [5.305, 6.587, 7.932], [1.869, -0.01, 13.784], [7.894, 6.068, 7.452], [3.852, 4.993, 11.283], [7.062, 10.428, 5.504], [7.261, 0.898, 9.879], [6.581, 5.103, 5.392], [7.075, 1.338, 7.702], [5.059, 8.904, 5.267], [7.426, 7.683, 5.432], [5.129, 8.299, 9.935], [2.842, 8.335, 11.226], [6.113, 3.152, 9.624], [6.219, 3.608, 12.724], [0.003, 4.905, 5.979], [1.467, 10.311, 6.729], [2.9, 5.617, 5.774], [6.392, 8.9, 7.572], [5.436, 4.038, 5.858], [4.821, 3.876, 11.949], [2.249, 4.792, 11.446], [9.03, 7.098, 14.918], [0.161, 3.307, 5.826], [8.515, 2.015, 5.653], [6.762, 5.0, 13.405], [10.148, 3.422, 12.142], [0.763, 0.985, 14.424], [2.395, 2.675, 9.564], [9.662, 0.651, 14.385], [6.102, 1.718, 8.984], [7.073, 1.446, 6.084], [10.377, 5.223, 7.578], [4.625, 1.343, 8.282], [3.629, 8.592, 5.938], [9.268, 4.974, 9.758], [6.535, 8.962, 5.933], [9.963, 1.967, 6.356], [4.356, 5.309, 8.197], [1.549, 8.985, 14.434], [9.2, 5.596, 5.258], [2.794, 2.371, 17.319], [3.072, 0.175, 10.104], [4.416, 7.974, 11.383], [9.206, 10.057, 8.705], [1.372, 5.433, 5.306], [4.016, 4.548, 5.186], [2.956, 5.472, 7.399], [5.168, 4.098, 7.473], [2.117, 0.875, 7.803], [2.425, 5.5, 16.706], [3.246, 7.139, 5.366], [9.157, 5.873, 8.431], [9.015, 1.144, 12.999], [3.63, 6.298, 24.642], [7.471, 6.568, 17.288], [0.133, 9.112, 24.598], [5.543, 9.439, 20.541], [7.273, -0.064, 20.693], [0.132, 2.492, 23.108], [3.633, 7.744, 23.12], [9.473, 9.496, 14.446], [5.384, 3.907, 22.626], [8.777, 9.271, 20.611], [8.642, 5.544, 19.944], [5.018, 8.771, 12.653], [3.632, 2.491, 23.11], [3.061, 3.252, 18.644], [7.386, -0.075, 17.484], [5.384, 9.157, 22.636], [0.131, 3.858, 24.583], [7.13, 9.111, 24.597], [7.134, 3.859, 24.583], [1.882, 3.906, 22.627], [7.33, 3.462, 18.602], [7.209, 2.721, 20.997], [1.797, 9.135, 20.451], [7.13, 1.054, 24.638], [1.541, 5.579, 20.328], [7.13, 6.298, 24.641], [5.016, 0.533, 19.399], [5.381, 5.154, 24.213], [5.225, -0.228, 17.587], [3.63, 1.052, 24.641], [0.132, 7.746, 23.123], [7.825, 2.109, 17.145], [1.854, 3.696, 20.421], [1.883, 1.377, 22.825], [8.882, 6.631, 22.831], [7.132, 7.745, 23.122], [8.881, 9.158, 22.641], [6.971, 6.632, 19.289], [5.381, 6.631, 22.83], [1.881, 9.158, 22.638], [8.881, 5.152, 24.213], [8.88, -0.09, 24.222], [1.882, 5.153, 24.213], [0.07, 9.515, 17.108], [-0.001, 6.438, 19.425], [0.132, 1.054, 24.637], [8.824, 3.443, 20.078], [5.381, -0.094, 24.22], [0.04, 4.299, 18.752], [4.865, 8.774, 14.631], [5.623, -0.096, 15.433], [8.807, 8.081, 18.913], [0.023, 6.486, 17.338], [0.157, 2.747, 20.892], [8.98, 1.26, 15.688], [8.881, 1.379, 22.827], [3.636, 9.11, 24.594], [5.579, 5.319, 19.636], [3.633, 3.857, 24.583], [5.836, 8.526, 18.699], [3.652, 8.534, 20.89], [-0.143, 7.506, 12.435], [4.659, 1.689, 15.205], [8.883, 3.906, 22.625], [5.38, 1.378, 22.826], [7.13, 2.493, 23.108], [1.882, 6.632, 22.83], [3.58, 2.798, 21.035], [0.351, 0.587, 18.322], [1.882, -0.092, 24.22], [7.055, 7.84, 20.959], [0.132, 6.298, 24.642], [3.713, 6.938, 14.814], [0.673, 3.863, 10.297], [3.275, 3.135, 15.94], [2.107, 0.045, 19.076], [5.129, 4.884, 15.829], [9.255, 1.862, 18.602], [3.511, 5.271, 15.336], [3.542, 0.962, 17.018], [5.394, 3.2, 19.877], [3.862, 8.835, 16.62], [0.08, 7.874, 20.985], [1.557, 10.412, 12.211], [9.484, 1.796, 10.417], [0.139, 4.408, 16.712], [5.795, 2.608, 13.934], [2.903, 4.535, 13.963], [1.882, 8.055, 16.839], [8.623, 3.941, 16.185], [1.166, 2.199, 17.252], [8.341, 8.671, 16.811], [1.618, 7.826, 18.891], [-0.048, 7.845, 14.047], [-0.125, -0.171, 20.132], [5.848, 1.976, 16.872], [7.248, 5.695, 15.299], [0.991, 6.653, 14.829], [3.385, 0.331, 14.182]]}, "run_times": ["melt and quench of 2 cells with the learned potential PET-MAD, 64 runs (171 atoms): 2,659 to 7,281 s each on 4 vCPUs (AMD EPYC, Intel Xeon).", "r²SCAN relaxation, 127 runs (171 atoms): 703 to 15,956 s each on 16 vCPUs (AMD EPYC, Intel Xeon).", "HSE06 single point, 4 runs (171 atoms): 905 to 3,491 s each on 16 vCPUs (AMD EPYC, Intel Xeon).", "r²SCAN relaxation, with no result as it passed its time limit: 21,604 s on 16 vCPUs (AMD EPYC)."]}